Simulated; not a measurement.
{"property": "binding of a point defect to a dislocation", "host": "ZnSe", "host_structure": "zinc-blende", "dislocation": "30° Shockley partial", "burgers_vector": "1/6⟨112⟩, 2.31 Å long", "line": "⟨110⟩", "glide_plane": "{111}", "core": "Zn core", "form": "glide set, unreconstructed", "defect": "Te in place of Se", "series": ["Substitutes for Se, and its vacancy, at the 30° Shockley partial (Zn core) in ZnSe, by defect", "Te in place of Se at the dislocations of ZnSe, by dislocation"], "definition": "The defect's energy in the perfect crystal less that at its best place found at the core, each over the same cell without it, so that a positive value means attraction. The defect is defined by the atoms added and removed, and may take any shape. The main value has the Fermi level at the middle of each method's own gap, and on each side the charge that HSE06 makes stable there, among those found. The cores' own bands keep their filling.", "cell": "A periodic cell of 576 atoms, 16.0 Å long along the line, has two straight dislocations of opposite sign, joined by a ribbon of intrinsic stacking fault. Each lies 19 Å from the nearest other, and the cell was strained to cancel its mean stress, except along the line. The two cores are chemically unlike, and can carry opposite charges, which shifts each one's electrostatic potential. One dislocation takes the defect.", "method": "Plane-wave PAW DFT in our DFT code, at 0 K, with no vibrations or spin–orbit coupling. Every run has a cutoff of 330 eV (the middle of its fade, and below the program's default for many elements), with our DFT code's larger frozen core for Se, and Gaussian smearing of 0.01 eV. r²SCAN relaxed the structures, at its own lattice. The values in HSE06 and a dielectric-dependent r²SCAN hybrid (15.6% exact exchange, which is 1/ε∞ in r²SCAN) are single points on those. Each supercell's energy follows our DFT code's search for lower electronic states, magnetic ones included. The reference is a perfect supercell of 576 atoms with the same length along the line. Forces are under 0.02 eV/Å, at the k-point (¼, ¼, ¼). Charged cells have Kumagai and Oba's correction, with r²SCAN's static permittivity (a mean of 9.5), and the two cells are aligned by the potential at the atoms farthest from the cores. A charge counts only where our own test finds its carriers bound to the defect, and not spread through the cell or along a core. A carrier that only a hybrid's own relaxation would trap is missed.", "search": "At the core the learned potential PET-MAD made 57 relaxations, from unlike sites and from random leaps. At each charge of the main search another learned potential relaxed 34 starts. DFT relaxed 19 structures: the lowest of those and some sites picked for their strain or bonding, and at other charges its own lowest and some with a bond opened. The perfect crystal was searched likewise, with 3 in DFT.", "known_errors": "This kind of calculation missed its small check against measurements. In Si, r²SCAN binds neutral O 44% and neutral B 90% more strongly than measured, and neutral Au 53% more weakly, though measurements average over sites. A weaker check of sites, mostly against images of nitride alloys, passed with 9 of 10: in eight cases in GaN, AlN and diamond (four from one experiment) r²SCAN puts the solute on the observed side of the core, as its size alone would, and in GaN it picks the dislocation that gathers more Al, but not the one that gathers more Mg. Binding energies in other hosts, and the charge levels, are unchecked. In 15 repeats, a cell with 1.8 times the atoms changed r²SCAN's binding by 0.025 eV (3%) on average, and by up to 0.08 eV (20%) for a charged dopant in GaAs. In 5, a longer line changed it by 0.016 eV (1%) on average. In 29 random cases, two searches from different seeds, one twice as wide and neither with exchanges of atoms, gave main values within 0.05 eV in 25. For a vacancy and an interstitial in SiC they differed by 0.6 and 0.7 eV (19 and 66%). In 6 cases the energy at some charge differed by over 0.1 eV, so the other charges and the levels are less sure. On 67 bindings in 14 semiconductors, r²SCAN in VASP differed by 0.024 eV (2%) on average, and at most by 0.18 eV (43%), for Cu in InP. That leaves out five in which VASP ended in another spin state, and those in which it gave no value. In 58 tests of r²SCAN, PBEsol and RPBE on small cells, these settings gave forces within 0.5% of those at 600 eV with the default cores.", "charge": {"at_the_core": 0, "in_the_perfect_crystal": 0}, "binding_energy_eV": {"r²SCAN": 0.14, "HSE06": 0.14, "dielectric-dependent r²SCAN hybrid": 0.14}, "by_charge": {"+2": {"r²SCAN at the core": "leaves holes in a band", "r²SCAN in the perfect crystal": "leaves holes in a band"}, "0": {"r²SCAN at the core": "4 Zn at 2.57–2.64 Å, 0.0 μB", "r²SCAN in the perfect crystal": "4 Zn at 2.59 Å, 0.0 μB", "binding_eV": {"r²SCAN": 0.14, "HSE06": 0.14}}, "−1": {"r²SCAN at the core": "4 Zn at 2.58–2.65 Å, 1.0 μB, but not stable while the clean core is neutral, so the core itself may hold these carriers", "r²SCAN in the perfect crystal": "not calculated"}, "−2": {"r²SCAN at the core": "4 Zn at 2.58–2.65 Å, 0.0 μB, but not stable while the clean core is neutral, so the core itself may hold these carriers", "r²SCAN in the perfect crystal": "leaves electrons in a band"}}, "charge_levels": {"about": "Transitions between the charges that count, in eV above the perfect crystal's valence edge, so with no shallow, hydrogen-like ones. HSE06 has only the charges that r²SCAN makes stable, or nearly so, in or near its gap, at the core or in the crystal. The core's are given only within the window in which the clean core stays neutral, as judged by the clean array's bands and by opening or forming a bond to trap two carriers, with like trials of one.", "r²SCAN": {"crystal's_gap": 1.88, "in_the_perfect_crystal": "none found", "window": [0.57, 1.56], "at_the_core": "none found", "binding_eV_with_the_Fermi_level_at_the_window's_ends": [0.14, 0.18]}, "HSE06": {"crystal's_gap": 2.42, "in_the_perfect_crystal": "none found", "window": [0.62, 2.0], "at_the_core": "none found", "binding_eV_with_the_Fermi_level_at_the_window's_ends": [0.14, 0.17]}}, "by_place": {"about": "r²SCAN's binding at each unlike place that it relaxed, with the charge 0 there and in the perfect crystal.", "columns": ["x from the core's middle (Å)", "y", "the clean site's volume (% over the crystal's)", "nearest atoms", "binding (eV)"], "rows": [[-0.5, -4.1, 3.8, "4 Zn at 2.57–2.64 Å", 0.14], [2.0, -1.0, 3.5, "4 Zn at 2.52–2.67 Å", 0.08], [-9.3, 8.9, 0.0, "4 Zn at 2.59 Å", 0.0, "between the dislocations"], [0.0, 2.5, -1.7, "4 Zn at 2.52–2.62 Å", -0.09]]}, "structures_in_r²SCAN": {"about": "Of the main states. Atoms are given in Å from the guest, with z along the line, and at the core y normal to {111}. The crystal's nearest neighbours are 2.45 Å apart. A Löwdin charge depends on its basis, and suits only a comparison of the two places.", "clean_core": {"period_ang": 4.01, "in_8.01_ang_of_line": {"rings_of_3_4_5_or_7_atoms": {}, "atoms_without_their_four_usual_neighbours": {"Zn bonded to 3 Se": 2}}, "shortest_and_longest_bonds_ang": {"Zn–Se": [2.36, 2.52]}, "least_and_greatest_bond_angle_deg": [94, 125]}, "at_the_core": {"ang_from_the_core's_middle": 4.2, "side": "away from the extra half-plane (stretched)", "clean_site's_Voronoi_volume_percent_over_the_crystal's": 3.8, "clean_site's_neighbours": {"Zn": 4}, "nearest_atoms": "4 Zn at 2.57–2.64 Å", "ang_off_its_site": 0.03, "host_atoms_that_moved_over_0.3_bonds": 0, "Lowdin_charge_e": -0.95, "moment_added_to_the_cell_muB": 0.0, "atoms": ["Te 0.00 0.00 0.00", "Zn -1.31 0.76 2.08", "Zn 2.48 0.74 0.38", "Zn -1.32 0.77 -2.15", "Zn -0.02 -2.64 0.11", "Se 3.57 -0.09 -1.66", "Se -1.52 3.24 1.74", "Se -0.01 -0.01 -4.03", "Se 1.16 -3.38 -1.89", "Se -0.01 -0.01 4.06", "Se -3.61 -0.06 1.95", "Se -2.37 -3.37 0.04", "Se 1.15 -3.37 2.16", "Se -3.61 -0.06 -2.10", "Se 2.59 3.23 0.66", "Se -1.53 3.25 -2.31", "Se 3.56 -0.09 2.40", "Zn 2.35 0.70 -3.64"]}, "in_the_perfect_crystal": {"nearest_atoms": "4 Zn at 2.59 Å", "ang_off_its_site": 0.0, "host_atoms_that_moved_over_0.3_bonds": 0, "Lowdin_charge_e": -0.96, "moment_added_to_the_cell_muB": 0.0, "relaxation_volume_from_the_cell's_pressure_ang3": 10.8, "atoms": ["Te 0.00 0.00 0.00", "Zn -1.22 0.87 -2.11", "Zn -1.22 0.87 2.11", "Zn 0.00 -2.59 0.00", "Zn 2.44 0.86 0.00", "Se 0.00 0.00 4.04", "Se 0.00 0.00 -4.04", "Se 1.17 -3.31 -2.02", "Se 2.34 3.31 0.00", "Se 3.51 0.00 2.03", "Se 3.51 0.00 -2.03", "Se -2.34 -3.31 0.00", "Se 1.17 -3.31 2.03", "Se -1.17 3.31 -2.02", "Se -1.17 3.31 2.02", "Se -3.51 0.00 -2.02", "Se -3.51 0.00 2.02"]}}, "run_times": ["r²SCAN relaxation of the host alone in the dipole's cell, with a search for lower electronic states, in our DFT code (576 atoms): 45 s on one H100.", "a search of a defect's sites and shapes, with the learned potential PET-MAD, 2 runs (576 atoms): 190 to 205 s each on 16 vCPUs (AMD EPYC).", "r²SCAN relaxation of the defect in the dipole's cell, with a search for lower electronic states, in our DFT code, 19 runs (576 atoms): 48 to 304 s each on one H100.", "relaxations with a learned potential, and not DFT, 7 runs (576 atoms): 3 to 6 s each on one shared H100.", "r²SCAN relaxation of the host after the guest has left, in the dipole's cell, with a search for lower electronic states, in our DFT code, 3 runs (576 atoms): 54 to 59 s each on one H100.", "HSE06 single point of the defect in the dipole's cell, with a search for lower electronic states, in our DFT code, 3 runs (576 atoms): 114 to 119 s each on one H100.", "HSE06 single point of the host alone in the dipole's cell, with a search for lower electronic states, in our DFT code (576 atoms): 102 s on one H100.", "r²SCAN relaxation of carriers that the clean core traps, in the dipole's cell, with a search for lower electronic states, in our DFT code, 6 runs (576 atoms): 46 to 294 s each on one H100.", "HSE06 single point of carriers that the clean core traps, in the dipole's cell, with a search for lower electronic states, in our DFT code (576 atoms): 100 s on one H100.", "dielectric-dependent r²SCAN hybrid single point of the defect in the dipole's cell, with a search for lower electronic states, in our DFT code (576 atoms): 155 s on one H100.", "dielectric-dependent r²SCAN hybrid single point of the host alone in the dipole's cell, with a search for lower electronic states, in our DFT code (576 atoms): 134 s on one H100.", "r²SCAN relaxation of the host alone in the perfect supercell, with a search for lower electronic states, in our DFT code (576 atoms): 46 s on one H100.", "r²SCAN relaxation of the defect in the perfect supercell, with a search for lower electronic states, in our DFT code, 3 runs (576 atoms): 48 to 60 s each on one H100.", "HSE06 single point of the defect in the perfect supercell, with a search for lower electronic states, in our DFT code (576 atoms): 115 s on one H100.", "HSE06 single point of the host alone in the perfect supercell, with a search for lower electronic states, in our DFT code (576 atoms): 96 s on one H100.", "dielectric-dependent r²SCAN hybrid single point of the defect in the perfect supercell, with a search for lower electronic states, in our DFT code (576 atoms): 149 s on one H100.", "dielectric-dependent r²SCAN hybrid single point of the host alone in the perfect supercell, with a search for lower electronic states, in our DFT code (576 atoms): 143 s on one H100."]}